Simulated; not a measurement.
{"material": "amorphous Cu₆₇Ta₂₈Si₅", "family": "amorphous metals", "design": {"base": "Cu", "second": "Si", "second_percent": 5, "third": "Ta", "third_percent": 28, "fourth": null, "fourth_percent": 0}, "nominal_atomic_percent": {"Cu": 67.0, "Si": 5.0, "Ta": 28.0}, "method": "The learned potential PET-MAD-S 1.6 cooled 6 melts of about 100 atoms (starting temperature 2400 to 2800 K) at 26 to 81 K/ps, with its pressure corrected to DFT's, to 45% of their starting temperature, and then to 300 K in a few ps. r²SCAN then relaxed each glass's atoms and volume at 0 K. So fast a quench leaves more disorder than a real glass has, and the composition may really crystallise or unmix. VASP then calculated the cells in r²SCAN at one k-point, without spin. A cell counts as relaxed if no force is over 0.15 eV/Å. For the moduli, our DFT code relaxed the atoms of each cell further, to a tolerance of 0.01 eV/Å, in r²SCAN at one k-point, at VASP's volume and with spin treated as in VASP. In the cells that gave moduli, no atom moved by more than 0.11 Å. Our DFT code then relaxed the atoms again under each of six strains, at ±1%. A cell gives no moduli if an atom then moves by over 0.15 Å. The cells that stay elastic may be stiffer than the others. A standard error from two or three cells can be far too small. One k-point is coarse for a metal, so a finer mesh could move the moduli either way. The moduli are Voigt's averages, an upper bound. Neighbours are counted within the mean of their solid-angle shells, and their means are over the atoms. The mean bond length averages each kind of bond's median. The formation energy is from the elements' crystals and molecules, whose runs had their own cutoff and k-meshes, with no correction.", "check_against_measurements": {"summary": "Against measurements on amorphous metals, this method's mean error, and its root-mean-square error in a change, were: density 3% high and 9% (31 cases); Young's modulus 9% low and 17% (58 cases, and 2 with no value). Over amorphous materials of all sorts, they were 1% high and 2% for 50 bond lengths, and 1% high and 13% for 53 coordination numbers. No formation energy or thermal conductivity was compared. Magnetisations were compared almost only for alloys rich in Fe, Co and Ni. The spins start parallel, so a dilute alloy can keep a moment here and really be no ferromagnet, as Co₄₅Y₅₅ did, with 0.12 T. Moduli for which DFT relaxed the atoms under strain, as here, weren't compared with measurements. In those that were, a learned potential proposed how the atoms shift, which relaxes them less fully, and so gives stiffer values. So this record's method is probably further below measured moduli, on average, than that comparison shows.", "properties": {"density": {"bar": "missed, with an error in a change of 9%, against a bar of 5.5% and 80% for predicting no change", "least_change_taken_as_resolved": "10%"}, "Young's modulus": {"bar": "unchecked", "least_change_taken_as_resolved": "22%"}}}, "density_g_per_cm3": {"mean": 11.513, "standard_error": 0.015, "cells": 6}, "youngs_modulus_gpa": {"mean": 106.478, "standard_error": 1.018, "cells": 3}, "mean_coordination": {"mean": 12.157, "standard_error": 0.052, "cells": 6}, "mean_bond_length_angstrom": {"mean": 2.669, "standard_error": 0.003, "cells": 6}, "formation_energy_ev_per_atom": {"mean": 0.099, "standard_error": 0.004, "cells": 6}, "reuss_lower_bound_on_youngs_modulus_gpa": 97.369, "neighbours": {"Cu": {"Cu": {"number": 8.154, "median_distance_angstrom": 2.539}, "Si": {"number": 0.51, "median_distance_angstrom": 2.477}, "Ta": {"number": 3.04, "median_distance_angstrom": 2.765}}, "Si": {"Cu": {"number": 6.833, "median_distance_angstrom": 2.477}, "Ta": {"number": 4.033, "median_distance_angstrom": 2.695}}, "Ta": {"Cu": {"number": 7.274, "median_distance_angstrom": 2.765}, "Si": {"number": 0.72, "median_distance_angstrom": 2.695}, "Ta": {"number": 5.476, "median_distance_angstrom": 2.958}}}, "notes_on_the_results": {"remarks": ["1 of the 6 melts showed Bragg peaks at first, and ended amorphous only when cooled again, faster.", "Cell 2 gave no elastic constants. An atom moved by over 0.15 Å under a strain of 1%, which doesn't count as elastic.", "Cell 4 gave no elastic constants. An atom moved by over 0.15 Å under a strain of 1%, which doesn't count as elastic.", "Cell 5 gave no elastic constants. An atom moved by over 0.15 Å under a strain of 1%, which doesn't count as elastic."]}, "run_times": ["tight r²SCAN relaxation in our DFT code, 6 runs (99 to 101 atoms): 43 to 116 s each on 16 vCPUs (AMD EPYC, Intel Xeon).", "r²SCAN relaxations in our DFT code at a strain of each sign, 25 runs (99 to 101 atoms): 73 to 178 s each on 16 vCPUs (AMD EPYC, Intel Xeon)."]}